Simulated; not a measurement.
{"formula": "TlCeO(PO4)", "space_group": "C2/c", "property": "effective masses", "method": {"name": "r²SCAN without spin–orbit coupling or phonons, as the bare bands' conductivity masses, averaged over each edge's carriers at 300 K", "program": "The DFT code and BoltzTraP2 26.3.1"}, "notes": ["A carrier's mass is the harmonic mean over directions.", "The distance to the next band is the least at one k-point, among the states within 0.1 eV of the edge.", "Spin–orbit coupling on its heavy atoms can change the masses markedly.", "Values are capped at 50 mₑ. A heavier mass is only rough, and the interpolation's noise can make it far too light.", "Coordinates of k are in the reciprocal axes of the conventional cell.", "The remaining notes are on the crystal's structure and ground state.", "The gap in r²SCAN is typically 20 to 30% too narrow, by our tests.", "With spin–orbit coupling a gap in r²SCAN is usually too narrow, so it needn't be nearer the real one than the gap without."], "caution": "Some of these results are doubtful; see the notes after them.", "values": {"electron_mass_mₑ": "over 50", "electron_masses_by_direction_mₑ": {"normal to the ab plane": "over 50", "along a": "over 50", "along b": "over 50"}, "electron_density_of_states_mass_mₑ": "over 50", "conduction_bottom_at": "zone-boundary point k = (0, 1, 0)", "distance_to_the_next_conduction_band_eV": 0.0, "hole_mass_mₑ": 2.8, "hole_masses_by_direction_mₑ": {"along b": 2.0, "at 9° from [101]": 3.1, "at 4° from [10−1]": 3.9}, "hole_density_of_states_mass_mₑ": 2.9, "effective_density_of_valence_states_at_300_K_per_cm3": 1.2e+20, "valence_top_at": "Γ", "distance_to_the_next_valence_band_eV": 0.28}, "structure": {"cell": {"a": 7.315, "b": 9.84, "c": 7.941, "beta": 115.78}, "sites": [["Tl", "4e", 0, 0.3341, 0.25], ["Ce", "4a", 0, 0, 0], ["P", "4e", 0, 0.6893, 0.25], ["O", "4e", 0, 0.0686, 0.25], ["O", "8f", 0.0763, 0.2189, 0.6344], ["O", "8f", 0.1746, 0.4024, 0.8824]], "relaxed_in": "r²SCAN", "starting_structure": "a calculated one from the Alexandria database"}, "ground_state": {"method": "r²SCAN", "program": "dft", "energy_above_hull_meV_per_atom": 52, "magnetic_order": "none"}, "notes_on_the_results": {"notes": ["The conduction band comes within 0.02 eV of its bottom at Γ too.", "Electrons, whose edge lies at the zone-boundary point k = (0, 1, 0): 500 mₑ normal to the ab plane, 900 along a and 1800 along b, with a harmonic mean of 820. Their band comes within 0.02 eV of that edge at Γ, where the gap counts as direct. Their density-of-states mass, with all bands and valleys, is 55 mₑ. At the edge's own wavevector, the next band lies 0.02 eV higher. Among the states within 0.1 eV of the edge, that vertical distance falls to zero.", "The gap of these bands, 1.71 eV, is well under HSE06's with spin–orbit coupling, 2.90, so their edges may be other states than the real ones, or have other shapes.", "The conduction band may be cerium's 4f, which r²SCAN misplaces."], "on_the_method": {"known_error": "We have no test on bands as narrow as its electrons', whose masses depend strongly on the functional, and whose real carriers often hop as small polarons."}}, "run_times": {"this_property": ["r²SCAN single point with band energies, 5 runs (16 atoms, 45 k-points): from 12 s (bands at 72 k-points) to 24 s (bands at 320 k-points) on 16 vCPUs (Intel Xeon), summing to 88 s.", "BoltzTraP2, band interpolation and Boltzmann transport (16 atoms, 14 bands, 428 irreducible k-points): 8 s on 4 vCPUs (AMD EPYC).", "Together these used 24 vCPU-minutes."]}}